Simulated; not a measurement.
{"formula": "Hf5FeSb3", "space_group": "P-62m", "property": "relaxed structure and formation energy", "method": {"name": "r²SCAN", "program": "dft", "known_error": "On magnetic metals in our tests, it missed measured formation enthalpies by 0.08 eV per atom and volumes by 2% on average. Its competing phases and elements may have used any of our builds. Put on one zero, their energies agreed within 0.13 meV per atom in nine of ten, but about one magnetic run in fifty ended in another state."}, "notes": ["The values with spin–orbit coupling rest on a further run, with no atom moved and the spins started along c. All the others leave it out.", "The hull is built from a list of measured and predicted phases of these elements, in the same method. Most of those were relaxed by a learned potential and then loosely by DFT, which in a few left the potential's cell as it was.", "In our tests the cohesive energies of 22 transition metals missed by 0.4 eV per atom on average, and a compound carries its elements' errors in proportion.", "The states at the Fermi level are averaged over about 0.1 eV.", "A label such as Hf1 counts that element's sites, in the structure's order.", "r²SCAN puts the magnetic metals Cr, Fe and Co too low in energy beside many of their compounds, so one that has been made can seem unstable, most of all where that element is among its competing phases. In our tests, the formation energies of CoSb, Co₂P, Zr₂Co, HfCo₂, FeGe, FeSi and Cr₃Si lay about 0.1 to 0.2 eV per atom above measured ones, but those of Pt's alloys with Cr or Fe (CrPt₃, FePt, FePt₃ and Fe₃Pt) lay about as far below.", "A non-collinear magnetic order, of which none was calculated, may be lower.", "r²SCAN can give a metal moments that are too large, or that the real one lacks, and can choose the wrong order."], "values": {"formation_energy_eV_per_atom": -0.476, "energy_above_hull_meV_per_atom": 41, "cohesive_energy_eV_per_atom": 5.38, "band_gap_eV": 0.0, "states_at_fermi_level_per_eV_per_atom": 0.53, "unenhanced_sommerfeld_coefficient_mJ_per_K2_per_mol_of_atoms": 1.24, "density_g_per_cm3": 12.01, "volume_Å3_per_atom": 20.19, "magnetic_order": "antiferromagnetic", "kind_of_order_is_decided_in_this_method": true, "net_moment_μB_per_formula_unit": 0.0, "formation_energy_with_spin_orbit_eV_per_atom": -0.479, "band_gap_with_spin_orbit_eV": 0.0, "states_at_fermi_level_with_spin_orbit_per_eV_per_atom": 0.53, "dimensions_of_bonding": 3, "is_polar": false, "nearest_neighbours_Å": {"Fe–Fe": 2.48, "Hf–Fe": 2.64, "Hf–Hf": 2.83, "Hf–Sb": 2.89}, "neighbours": {"Hf1": "2 Fe at 2.64 Å (76° apart), 5 Sb (2 at 2.98, 2 at 3.07 and 1 at 3.08 Å) and 10 Hf (6 at 3.61 and 4 at 3.64 Å)", "Hf2": "2 Fe at 2.69 Å, 5 Sb (2 at 2.89, 1 at 2.97 and 2 at 3.03 Å) and 8 Hf (4 at 3.42 and 4 at 3.64 Å)", "Hf3": "8 Hf (2 at 2.83 to 2.89 and 6 at 3.42 to 3.61 Å) and 6 Sb (3 at 2.99 and 3 at 3.05 Å)", "Fe": "1 Fe at 2.48 Å and 6 Hf (3 at 2.64 and 3 at 2.69 Å)", "Sb1": "9 Hf at 2.98 to 3.08 Å and 2 Sb at 3.46 Å", "Sb2": "9 Hf at 2.89 to 3.07 Å and 2 Sb at 3.46 Å"}, "shortest_distances_of_other_pairs_Å": {"Fe–Sb": 3.44}, "lowest_mixture_of_other_formulas": [{"formula": "Hf5Sb3", "space_group": "I4/mcm", "share_of_atoms": 0.667, "formation_energy_eV_per_atom": -0.557, "structure_is_by_analogy": true}, {"formula": "HfFe2", "space_group": "Fd-3m", "share_of_atoms": 0.167, "formation_energy_eV_per_atom": -0.256, "structure_is_from": "the Materials Project"}, {"formula": "HfSb", "space_group": "Cmcm", "share_of_atoms": 0.167, "formation_energy_eV_per_atom": -0.624, "structure_is_from": "the Materials Project"}], "energy_above_that_mixture_meV_per_atom": 41}, "structure": {"cell": {"a": 8.57, "c": 5.713}, "sites": [["Hf", "3f", 0.2429, 0, 0], ["Hf", "3g", 0.7207, 0, 0.5], ["Hf", "4h", "1/3", "2/3", 0.2527], ["Fe", "2e", 0, 0, 0.2833], ["Sb", "3f", 0.602, 0, 0], ["Sb", "3g", 0.3746, 0, 0.5]], "relaxed_in": "r²SCAN", "before_relaxation": {"source": "a guess, made by putting other elements into another crystal's structure, and relaxing or resizing it with learned potentials", "space_group": "P6_3/mcm", "cell": {"a": 8.582, "c": 5.713}, "sites": [["Hf", "4d", "1/3", "2/3", 0], ["Hf", "6g", 0.2663, 0, 0.25], ["Fe", "2b", 0, 0, 0], ["Sb", "6g", 0.6154, 0, 0.25]]}}, "notes_on_the_results": {"notes": ["DFT reaches this structure both by itself and after a learned potential has taken the relaxation's first steps. No distortion of lower symmetry was looked for, except any that an order of spins or orbitals brings, so the crystal may be unstable against one.", "The crystal's relaxation began in space group P6_3/mcm with 18 atoms in the primitive cell, and didn't keep that symmetry.", "The formation energy is relative to hcp Hf, ferromagnetic bcc Fe and rhombohedral Sb.", "Another structure of this formula, one built by analogy with a form of Hf₅NiSb₃, in space group P6_3/mcm, lies 4 meV per atom above the crystal, which counts as a tie, and has nearly the same volume.", "Against the structure on which the magnetic orders were first compared, the lowest one's relaxation shifts atoms by up to 0.19 Å."]}, "run_times": {"relaxation_and_ground_state": ["The learned potential PET-OMat, first guess at the structure, which DFT may not use (18 atoms): 13 s on 4 vCPUs (AMD EPYC).", "r²SCAN single point, 3 runs (18 atoms): from 29 s (36 k-points, spin-polarised) to 33 s (175 k-points, light settings) on 4 vCPUs (Intel Xeon), summing to 93 s.", "r²SCAN single point, 23 runs (spin-polarised): from 20 s (18 atoms, 175 k-points, light settings) to 7.3 min (72 atoms, 84 k-points, light settings) on 16 vCPUs (Intel Xeon), summing to 43 min.", "r²SCAN relaxation, 5 runs (spin-polarised): from 20 s (18 atoms, 80 k-points, 5 steps) to 5.5 min (36 atoms, 72 k-points, 7 steps) on 16 vCPUs, summing to 14 min.", "r²SCAN single point with band energies (36 atoms, 180 k-points, bands at 76 k-points, spin-polarised): 11 min on 16 vCPUs (Intel Xeon).", "r²SCAN single point with density of states (36 atoms, 32 k-points, 256-point k-mesh for the density of states, spin-polarised): 3.5 min on 16 vCPUs (Intel Xeon).", "r²SCAN+SOC single point with density of states (36 atoms, 32 k-points, 256-point k-mesh for the density of states): 10 min on 16 vCPUs (Intel Xeon).", "Together these used 22 vCPU-hours."]}}